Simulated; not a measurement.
{"formula": "TiNb12Al3", "space_group": "Pmmm", "property": "relaxed structure and formation energy", "method": {"name": "r²SCAN", "program": "dft", "known_error": "On alloys and other crystals with few anions or none in our tests, it missed measured formation enthalpies by 0.05 eV per atom and volumes by 1.5% on average. Its competing phases and elements may have used any of our builds. Put on one zero, their energies agreed within 0.13 meV per atom in nine of ten, but about one magnetic run in fifty ended in another state."}, "notes": ["A learned potential took the relaxation's first steps, and DFT finished it. No distortion of lower symmetry was looked for, except any that an order of spins or orbitals brings, so the crystal may be unstable against one.", "The hull is built from a list of measured and predicted phases of these elements, in the same method. Most of those were relaxed by a learned potential and then loosely by DFT, which in a few left the potential's cell as it was.", "In our tests the cohesive energies of 22 transition metals missed by 0.4 eV per atom on average, and a compound carries its elements' errors in proportion.", "The states at the Fermi level are averaged over about 0.1 eV.", "A label such as Nb1 counts that element's sites, in the structure's order.", "The formation energy is relative to ω-Ti (lower in r²SCAN than its usual form), bcc Nb and fcc Al.", "Our list of phases has no other structure of this formula, so none was compared."], "structure": {"cell": {"a": 5.183, "b": 5.214, "c": 10.38}, "sites": [["Ti", "1a", 0, 0, 0], ["Nb", "2k", 0.2499, 0.5, 0], ["Nb", "2l", 0.2427, 0.5, 0.5], ["Nb", "2s", 0.5, 0, 0.1262], ["Nb", "2s", 0.5, 0, 0.3772], ["Nb", "4u", 0, 0.2465, 0.2517], ["Al", "1c", 0, 0, 0.5], ["Al", "2t", 0.5, 0.5, 0.2512]], "relaxed_in": "r²SCAN", "before_relaxation": {"source": "a calculated one from the Alexandria database", "space_group": "Pmmm", "cell": {"a": 5.21, "b": 5.238, "c": 10.413}, "sites": [["Ti", "1a", 0, 0, 0], ["Nb", "2k", 0.2498, 0.5, 0], ["Nb", "2l", 0.2453, 0.5, 0.5], ["Nb", "2s", 0.5, 0, 0.1263], ["Nb", "2s", 0.5, 0, 0.3763], ["Nb", "4u", 0, 0.2479, 0.2515], ["Al", "1c", 0, 0, 0.5], ["Al", "2t", 0.5, 0.5, 0.2508]]}}, "values": {"formation_energy_eV_per_atom": -0.185, "energy_above_hull_meV_per_atom": 16, "cohesive_energy_eV_per_atom": 5.98, "band_gap_eV": 0.0, "states_at_fermi_level_per_eV_per_atom": 1.17, "unenhanced_sommerfeld_coefficient_mJ_per_K2_per_mol_of_atoms": 2.75, "density_g_per_cm3": 7.36, "volume_Å3_per_atom": 17.53, "magnetic_order": "none", "dimensions_of_bonding": 3, "is_polar": false, "nearest_neighbours_Å": {"Nb–Nb": 2.52, "Nb–Al": 2.88, "Ti–Nb": 2.9}, "neighbours": {"Ti": "12 Nb (4 at 2.90 and 8 at 2.91 Å) [icosahedron]", "Nb1 and Nb3": "10 Nb (2 at 2.59 to 2.62 and 8 at 3.17 to 3.20 Å), 2 Ti at 2.90 to 2.91 Å and 2 Al at 2.91 Å", "Nb2 and Nb4": "10 Nb (2 at 2.52 to 2.67 and 8 at 3.16 to 3.19 Å) and 4 Al at 2.89 to 2.92 Å", "Nb5": "10 Nb (2 at 2.57 to 2.64 and 8 at 3.16 to 3.20 Å), 3 Al (1 at 2.88 and 2 at 2.91 Å) and 1 Ti at 2.91 Å", "Al1 and Al2": "12 Nb at 2.88 to 2.92 Å [icosahedron]"}, "lowest_mixture_of_other_formulas": [{"formula": "Nb", "share_of_atoms": 0.438}, {"formula": "Nb2Al", "space_group": "P4_2/mnm", "share_of_atoms": 0.375, "formation_energy_eV_per_atom": -0.349, "structure_is_from": "the Materials Project"}, {"formula": "TiNbAl", "space_group": "P6_3/mmc", "share_of_atoms": 0.188, "formation_energy_eV_per_atom": -0.377, "structure_is_by_analogy": true}], "energy_above_that_mixture_meV_per_atom": 16}, "notes_on_the_results": {"notes": ["The relaxed crystal is itself among the listed phases, one from Alexandria.", "No lower state came from starting with parallel or opposed spins."]}, "run_times": {"relaxation_and_ground_state": ["The learned potential PET-MAD, first guess at the structure, which DFT may not use (16 atoms): 10 s on 4 vCPUs (Intel Xeon).", "r²SCAN single point, 2 runs (16 atoms): 16 s (144 k-points, light settings) and 20 s (36 k-points, spin-polarised) on 4 vCPUs (AMD EPYC).", "r²SCAN single point, 12 runs (16 atoms): from 12 s to 27 s (both of those: 144 k-points, spin-polarised, light settings) on 16 vCPUs, summing to 3.0 min.", "r²SCAN relaxation, 2 runs (16 atoms): 17 s (144 k-points, 7 steps) and 22 s (320 k-points, 5 steps) on 16 vCPUs (AMD EPYC).", "r²SCAN single point with band energies (16 atoms, 180 k-points, bands at 170 k-points): 14 s on 16 vCPUs (AMD EPYC).", "Together these used 66 vCPU-minutes."]}}